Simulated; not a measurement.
{"formula": "Tl2Ni(SO4)2·6H2O", "space_group": "P2_1/c", "property": "lattice thermal conductivity", "of": {"temperature_K": 600}, "method": {"name": "the phonons' Boltzmann equation with three-phonon, four-phonon and isotope scattering but none by spins, and wave-like tunnelling between branches, on forces from r²SCAN+U", "program": "The DFT code, phono3py 4.13 and FourPhonon 1.3, with our own scripts for the force constants", "known_error": "In our tests near 300 K, some in PBEsol, crystals that were too anharmonic for this method or had imaginary modes came out at 0.3 to 4 times the measured value."}, "notes": ["The crystal is taken as perfectly ordered, and any mixing of its elements on one kind of site, as in a solid solution, would usually lower the conductivity, and greatly if their masses differ widely.", "The forces are those of the ferromagnetic state that was calculated, at 0 K. Heat that the spins carry is left out, and so is their scattering of phonons. That scattering would lower the lattice's part, above all where the spins are disordered. In our test at 300 K, MnF₂, MnO and MnTe, and NiO and Fe₂O₃ with a U, came out at 0.7 to 1.4 times their measured conductivities, but Cr₂O₃ at 3.4 times.", "Wavevectors q are in the reciprocal axes of the conventional cell.", "The vibrations are calculated without spin–orbit coupling, which can shift them with such heavy atoms.", "The remaining notes are on the crystal's structure and ground state.", "In our tests on oxides of divalent Mn or Ni, the gap in r²SCAN with a U was mostly too narrow, by up to 1.8 eV.", "With spin–orbit coupling a gap in r²SCAN+U is usually too narrow, so it needn't be nearer the real one than the gap without.", "r²SCAN+U can choose the wrong magnetic order, or give one to a crystal that really has none."], "caution": "Some of these results are doubtful; see the notes after them.", "values": {"conductivity_W_per_m_K": null}, "structure": {"cell": {"a": 6.211, "b": 12.309, "c": 9.095, "beta": 106.15}, "sites": [["Tl", "4e", 0.3494, 0.1497, 0.634], ["Ni", "2a", 0, 0, 0], ["H", "4e", -0.004, 0.1867, 0.8566], ["H", "4e", 0.0704, 0.5964, 0.7701], ["H", "4e", 0.0885, 0.1243, 0.2463], ["H", "4e", 0.3181, 0.0913, 0.2139], ["H", "4e", 0.3212, 0.6433, 0.5254], ["H", "4e", 0.3399, 0.5565, 0.4054], ["S", "4e", 0.2661, 0.6346, 0.0925], ["O", "4e", 0.0278, 0.1114, 0.8333], ["O", "4e", 0.0532, 0.6743, 0.1186], ["O", "4e", 0.161, 0.1109, 0.1652], ["O", "4e", 0.2198, 0.5669, 0.9531], ["O", "4e", 0.3007, 0.5654, 0.5018], ["O", "4e", 0.3903, 0.5674, 0.2253], ["O", "4e", 0.4082, 0.7287, 0.0786]], "relaxed_in": "r²SCAN+U (U = 2.4 eV on Ni)", "starting_structure": "a calculated one from the Materials Project"}, "ground_state": {"method": "r²SCAN+U", "program": "dft", "energy_above_hull_meV_per_atom": 0, "magnetic_order": "ferromagnetic", "kind_of_order_is_decided_in_this_method": false}, "notes_on_the_results": {"notes": ["The conductivity isn't settled, since at 600 K the calculated widths of its phonons are on average 48.4% of their frequencies, counting none as over 100%, and we trust this perturbation theory only up to 8%. Without four-phonon scattering, whose calculated rates are unsure once they are so high, the mean width would be 11.9%. The fitted force constants give no imaginary phonon.", "The solution itself came to 1.88 W/(m K), as a mean over directions. That and the figures below may be far off, and count as no values. In our tests, crystals that were too anharmonic mostly came out at 0.4 to 0.9 times their measured conductivities, but CuI at 4 times. The force constants were fitted to the forces in 70 randomly displaced supercells, with Born charges found by perturbation theory with PBEsol+U, on the crystal as relaxed in that, with a U of 6.2 eV on Ni.", "By direction, the solution came to 1.69 W/(m K) along a, 1.91 along b and 2.11 along c, and its principal values are 1.59, 1.91 and 2.12. The lowest lies 9° from the normal to b and c.", "The heat capacity is 2.79 MJ/(m³ K). In displacements as large as classical thermal motion's, the cubic forces are 24% of the harmonic ones. The strongest bonds set that figure, which says little of a loosely held atom. Over all the modes, most of which carry little heat, the phonons' widths are on average 48.4% of their frequencies, and would be 11.9% without four-phonon scattering. Four-phonon collisions make 51% of the scattering of those that carry the heat.", "Half of the heat is carried by phonons below 28 cm⁻¹, and nine tenths below 270, in a spectrum that reaches 3521 and whose widest gap runs from 1682 to 3315. Half is carried by free paths of over 0.53 nm, in modes that hold 0.91% of the heat capacity. Half is carried by phonons that are faster than 1.1 km/s, and half by those that live longer than 0.55 ps. These medians follow whichever modes still carry the heat, so more scattering can raise them.", "By frequency, in steps of 50 cm⁻¹ from zero, the shares of the heat are 58, 8, 8, 9, 4, 3, 2, 1 and 2%, with 4% above 450. By branch, counted from the lowest at each wavevector, the first 6 carry 23, 23, 4, 1, 1 and 1%, and the other 180 together 47%.", "These are the 8 modes with the largest shares of the heat on this mesh of 75 wavevectors, each with its number of equivalent wavevectors, its frequency, speed and lifetime, and their joint share: branch 2 at q = (0, 0, 1/5), ×2, 15 cm⁻¹, 1.9 km/s, 4.2 ps, 8.2%; branch 1 at q = (0, 1/3, 0), ×2, 10 cm⁻¹, 1.2 km/s, 5.1 ps, 5.7%; branch 2 at q = (0, 1/3, 0), ×2, 13 cm⁻¹, 1.4 km/s, 3.1 ps, 4.6%; branch 1 at q = (0, 1/3, 1/5), ×4, 18 cm⁻¹, 1.5 km/s, 1.4 ps, 4.2%; branch 1 at q = (1/5, 0, 0), ×2, 13 cm⁻¹, 1.3 km/s, 2.0 ps, 2.7%; branch 1 at q = (1/5, 1/3, −1/5), ×4, 20 cm⁻¹, 1.1 km/s, 1.4 ps, 2.3%; branch 2 at q = (1/5, 0, 0), ×2, 19 cm⁻¹, 1.5 km/s, 1.2 ps, 2.3%; branch 2 at q = (1/5, 0, −1/5), ×2, 18 cm⁻¹, 1.3 km/s, 1.3 ps, 1.7%. The modes nearest Γ also stand for the longer waves that the mesh misses, so their shares, and those of the lowest frequencies, depend on the mesh. The four-phonon rates are sampled at random, so the lifetime and share of a mode that is scattered mostly that way can be far off.", "It would be 4% higher without four-phonon scattering, the same with one isotope of each element, and the same by relaxation times. Tunnelling between modes gives 98% of it, or 1.8 W/(m K), which is left out of the shares of the heat above. In grains of 100 nm, whose walls scatter every phonon, it is 1.88 W/(m K), or 100% as much. That includes 1.8 W/(m K) of tunnelling, which was calculated again with the walls' scattering added to the modes' widths. Of the heat in those grains, tunnelling aside, half is carried below 29 cm⁻¹ and nine tenths below 272, and the lowest three branches carry 50%. With tunnelling, the conductivity within such a grain is 1.69 W/(m K) along a, 1.91 along b and 2.11 along c. Tunnelling isn't calculated again for the mean values without four-phonon scattering and with one isotope of each element, but is held at 1.8 W/(m K).", "By the fitted force constants, the lowest optical mode at Γ is 27 cm⁻¹, moving the atoms mostly along a, with 70% of its kinetic energy on Tl and 19% on O; and the lowest mode of the waves that double the cell, at q = (0, 1/2, 0), is 16 cm⁻¹, moving the atoms mostly along a, with 59% of its kinetic energy on Tl and 26% on O. Under 40 cm⁻¹ the fit can be off by tens of cm⁻¹, and can hide a weak instability. A mode can be low because its atoms are heavy, so these shares needn't show which atom is held most loosely.", "At 600 K its phonons are strongly damped. Heat then also shifts their frequencies, which is left out, and can change the value by a third or more. The widths and the four-phonon share may be too high, and the conductivity too low, since the crystal has stiff bonds, with phonons up to 3521 cm⁻¹, and where such bonds swing, as in a molecular ion, this method can overstate four-phonon scattering. Hydrogen's zero-point motion is large, and its effect on the force constants is left out. In our test, r²SCAN gave LiH 1.5 times its measured conductivity, and NaH 3 times a pressed pellet's.", "A separate calculation of its harmonic spectrum, by frozen waves, found no imaginary mode at its own wavevectors.", "The remaining notes are on the crystal's structure and ground state.", "The magnetic order is undecided, since the lowest states are too close to rank with confidence.", "The gap depends on the order: in r²SCAN+U and on the same k-points, another state, with opposed spins and no net moment, has a gap that is 0.08 eV wider.", "The ground state's band edges weren't searched for again with spin–orbit coupling, so its gap with that may be too wide."]}, "run_times": {"this_property": ["Drawing of randomly displaced supercells: 9 s on 4 vCPUs (AMD EPYC).", "r²SCAN+U single point, 74 runs (spin-polarised): from 24 s (186 atoms, 1 k-point) to 6.4 min (310 atoms, 4 k-points) on 16 vCPUs, summing to 88 min.", "PBEsol+U single point (62 atoms, 20 k-points, spin-polarised): 19 s on 16 vCPUs (Intel Xeon).", "PBEsol+U relaxation, 2 runs (62 atoms, spin-polarised): 51 s (60 k-points, 2 steps) and 64 s (20 k-points, 8 steps) on 16 vCPUs (Intel Xeon).", "PBEsol+U single point with band energies, 2 runs (62 atoms, 60 k-points, spin-polarised): 78 s (bands at 34 k-points) and 2.5 min (bands at 70 k-points) on 16 vCPUs (Intel Xeon).", "PBEsol+U DFPT permittivity and Born charges with their ground state (62 atoms, 20 k-points, further k-points of its own for the field's response, spin-polarised): 3.6 min on 16 vCPUs (Intel Xeon).", "phono3py and FourPhonon, phonon Boltzmann transport with three-phonon scattering and randomly sampled four-phonon processes, after a fit of force constants to given forces (62 atoms, 75 three-phonon q-points): 25 min on 32 vCPUs (AMD EPYC).", "Together these used 39 vCPU-hours."]}}